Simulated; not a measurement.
{"formula": "SrSbSe2F", "space_group": "P4/nmm", "property": "Mössbauer parameters", "of": {"nucleus": "121Sb"}, "method": {"name": "r²SCAN+rVV10", "program": "dft", "known_error": "These runs use's own PAW data, which differ from the ground state's."}, "notes": ["The parameters are for atoms at rest. Velocities are for the γ ray of 37.13 keV. The coupling is eQVzz, for the ground level's tabulated quadrupole moment Q of −543 mb (Stone, IAEA, INDC(NDS)-0833, 2021).", "Spin–orbit coupling is left out, which can move the gradients at and beside Sb. In our tests it moved some heavy elements' by next to nothing, and Bi's in Bi₂Se₃ by over half.", "The remaining notes are on the crystal's structure and ground state.", "The ground state's two gaps alone don't show whether spin–orbit coupling has inverted the bands."], "caution": "The crystal's structure or ground state is in some doubt; see the notes after the results.", "values": {"sites": {"Sb": {"isomer_shift_mm_per_s": -5.69, "quadrupole_coupling_mm_per_s": 7.91, "Vzz_1e21_V_per_m2": -18.0, "asymmetry": 0, "Vzz_axis": "along c (towards a neighbouring Se)"}}}, "structure": {"origin_choice": 2, "cell": {"a": 4.082, "c": 14.318}, "sites": [["Sr", "2c", 0.25, 0.25, 0.099], ["Sb", "2c", 0.25, 0.25, 0.633], ["Se", "2c", 0.25, 0.25, 0.3895], ["Se", "2c", 0.25, 0.25, 0.8094], ["F", "2a", 0.75, 0.25, 0]], "relaxed_in": "r²SCAN+rVV10", "starting_structure": "a calculated one from the Materials Project"}, "ground_state": {"method": "r²SCAN+rVV10", "program": "dft", "energy_above_hull_meV_per_atom": 0, "magnetic_order": "none"}, "notes_on_the_results": {"notes": ["By Löwdin's projections in the DFT code, Sb's valence shell holds 1.85 s and 2.49 p electrons, of which the p orbital along the axis of Vzz holds 0.87 electrons, and the two across it 0.81 each on average. These counts move charge from anions to cations, so they compare only between sites with like neighbours, and to about 0.03 electron. In our tests an imbalance of under 0.2 electron followed the gradient poorly. In a few test crystals an s electron was worth about −19 mm/s of shift, and a p electron +1.", "The isomer shift is against InSb, from the density at the nucleus by a straight line that is fitted to the measured shifts of 16 sites. How well it ranks similar crystals hasn't been tested.", "The remaining notes are on the crystal's structure and ground state.", "The ground state's bands, in r²SCAN+rVV10, touch or overlap only slightly, and that functional can close a real gap."]}, "run_times": {"this_property": ["r²SCAN+rVV10 single point with electric field gradients (10 atoms, 1,568 k-points): 56 s on 4 vCPUs (Intel Xeon).", "r²SCAN+rVV10 single point with electric field gradients on a coarser k-mesh as a check (10 atoms, 726 k-points): 30 s on 4 vCPUs (Intel Xeon).", "r²SCAN+rVV10 single point (10 atoms, 243 k-points): 9 s on 4 vCPUs (AMD EPYC).", "Together these used 6.3 vCPU-minutes."]}}